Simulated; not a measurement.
{"formula": "ThO2", "space_group": "Fm-3m", "property": "Seebeck coefficient against doping and temperature", "of": {"carriers": "electrons"}, "method": {"name": "Boltzmann equation at a constant relaxation time, on r²SCAN's bands with spin–orbit coupling", "program": "The DFT code and BoltzTraP2 26.3.1", "known_error": "In our only tests with gaps over 1 eV in r²SCAN, on three oxides and TiCoSb, whose gaps reach 2.2 eV, it fell short of all 14 measured coefficients, typically by a third."}, "notes": ["BoltzTraP2 interpolated the bands from 203 k-points that symmetry leaves distinct, and misses further points near the edges by about 1 meV.", "Each mass is that of one parabolic band with as many electrons and the same conductivity or Seebeck coefficient.", "While one sign of carrier conducts, the coefficient depends on how the relaxation time changes with energy, and not on its length. The second set of values has scattering in proportion to the density of states, which in doped crystals missed measurements by more, nearly always falling short, and sometimes had the wrong sign.", "Doping only moves the Fermi level in the static crystal's bands, which is crude at 10²¹ per cm³. Phonon drag and polarons are left out, and whether the crystal can be so doped or so heated isn't calculated.", "The remaining notes are on the crystal's structure and ground state.", "The gap in r²SCAN is typically 20 to 30% too narrow, by our tests."], "caution": "Some of these results are doubtful; see the notes after them.", "values": {"net_doping_per_cm3": [1e+18, 1e+19, 1e+20, 1e+21], "seebeck_coefficient_microvolt_per_K": {"300 K": [-815, -617, -419, -227], "600 K": [-878, -680, -481, -283], "900 K": [-904, -706, -507, -308]}, "seebeck_coefficient_with_scattering_by_density_of_states_microvolt_per_K": {"300 K": [-770, -572, -376, -200], "600 K": [-884, -686, -488, -294], "900 K": [-930, -732, -533, -336]}, "conductivity_over_relaxation_time_1e18_per_ohm_m_s": {"300 K": [0.014, 0.14, 1.4, 13], "600 K": [0.012, 0.12, 1.2, 12], "900 K": [0.012, 0.12, 1.2, 11]}, "fermi_level_above_the_conduction_band_bottom_eV": {"300 K": [-0.18, -0.12, -0.06, 0.0], "600 K": [-0.42, -0.3, -0.18, -0.05], "900 K": [-0.66, -0.48, -0.3, -0.12]}, "conductivity_mass_in_electron_masses": {"300 K": [2.1, 2.1, 2.1, 2.1], "600 K": [2.3, 2.3, 2.3, 2.3], "900 K": [2.4, 2.4, 2.4, 2.5]}, "seebeck_mass_in_electron_masses": {"300 K": [12, 12, 12, 12], "600 K": [9.8, 9.8, 9.8, 9.6], "900 K": [8.0, 8.0, 8.0, 7.8]}, "highest_power_factor_over_relaxation_time_1e10_W_per_m_K2_s": {"300 K": 68, "600 K": 96, "900 K": 110}, "doping_at_that_power_factor_per_cm3": {"300 K": 1e+21, "600 K": 1e+21, "900 K": 1e+21}, "seebeck_coefficient_at_that_power_factor_microvolt_per_K": {"300 K": -227, "600 K": -283, "900 K": -308}, "gap_of_these_bands_eV": 4.9}, "structure": {"cell": {"a": 5.602}, "sites": [["Th", "4a", 0, 0, 0], ["O", "8c", 0.25, 0.25, 0.25]], "relaxed_in": "r²SCAN", "starting_structure": "a measured one from the Crystallography Open Database"}, "ground_state": {"method": "r²SCAN", "program": "dft", "energy_above_hull_meV_per_atom": 0, "magnetic_order": "none"}, "notes_on_the_results": {"notes": ["The bands have a gap of 4.90 eV, against a gap of 4.91 eV without spin–orbit coupling. r²SCAN puts empty f bands too low and filled ones too high, so these results would be unreliable if the narrow f bands of Th lay near a band edge, which this calculation doesn't tell.", "Within 0.3 eV of their bottom, the conduction bands have minima at a point near k = (0.65, 0.65, 0) (12 valleys). Here k is in the reciprocal axes of the conventional cell. Valleys with a barrier of under 15 meV between them count as one.", "The highest power factor is sought among the dopings of 10¹⁷ to 10²¹ per cm³ that give the coefficient the carriers' own sign, and leave the Fermi level within 0.5 eV of the gap. At 300, 600 and 900 K it is still rising at one of those limits."]}, "run_times": {"this_property": ["r²SCAN+SOC single point with band energies, 3 runs (3 atoms, 6×6×6 k-mesh): from 6 s (bands at 8 k-points) to 12 s (bands at 186 k-points) on 4 vCPUs (AMD EPYC), summing to 25 s.", "BoltzTraP2, band interpolation and Boltzmann transport (3 atoms, 7 bands, 203 irreducible k-points): 10 s on 4 vCPUs (AMD EPYC).", "BoltzTraP2, band interpolation and search for valleys (3 atoms, 7 bands, 203 irreducible k-points): 5 s on 4 vCPUs (AMD EPYC).", "Together these used 2.7 vCPU-minutes."]}}